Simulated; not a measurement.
{"formula": "Al6Ge5", "space_group": "R-3c", "property": "point defect", "of": {"defect": "Al vacancy"}, "method": {"name": "HSE06 supercell at one k-point, with the atoms held where r²SCAN left them after a search in PBEsol, and corrected for its size", "program": "VASP 6.6.1, with our DFT code for the band gap and the permittivities, and pydefect 0.10.1 for the correction", "known_error": "This sort of defect wasn't checked systematically, but donors' levels deeper than 0.1 eV were 0.3 eV from measured ones on average, and anion vacancies' 0.5 eV."}, "notes": ["Charges from +3 to −3 were calculated, in a supercell of 66 atoms whose images lie 11.5 Å apart. There, at one mean-value k-point, away from Γ, VASP relaxed 13 defect structures with PBEsol, and then, with r²SCAN, the best at each charge that the defect held. A relaxation stops, often at its first step in the second functional, once it is predicted to gain under 4 meV more in the first or 8 meV in the second, and that gain is counted. One that runs out of steps may have up to 50 meV left. The size correction (after Kumagai and Oba) uses a static permittivity of 32 to 49 by axis."], "caution": "Some of these results are doubtful; see the notes after them.", "values": {"host_band_gap_eV": 0.83}, "structure": {"cell": {"a": 11.456, "c": 11.665}, "sites": [["Al", "36f", 0.0763, 0.2388, 0.4091], ["Ge", "12c", 0, 0, 0.1435], ["Ge", "18e", 0.3498, 0, 0.25]], "relaxed_in": "r²SCAN", "starting_structure": "a calculated one from the Materials Project"}, "ground_state": {"method": "r²SCAN", "program": "our DFT code", "energy_above_hull_meV_per_atom": 47, "magnetic_order": "none"}, "notes_on_the_results": {"notes": ["VASP then ran HSE06 on four of the defect's structures and on the perfect cell, with the atoms held. Those are the states that were stable in r²SCAN or might become so, and the hybrid hasn't tested any other charge. The valence-band top is the perfect cell's highest level, moved by r²SCAN's step from its k-point to the true top, and the gap of 0.8 eV is HSE06's by our DFT code.", "The study in r²SCAN has these doubts. A separate search, for the crystal's doping limits, found this defect lower, with a formation energy at the valence-band top of 2.21 eV at a charge of −3. So which charges are stable isn't settled, nor is any level or energy that this undercuts. The hybrid ran only on its structures, so a level beside a charge of −1, −2 and −3 isn't settled here either.", "As the Fermi level rises through the gap, the defect's charge seems to go from 0 to −1, then −2, then −3. (0/−1) is shallow: no deeper state of its hole was found, and a hydrogen-like model with a calculated band mass of 0.4 free-electron masses binds it by under 0.01 eV. (−1/−2) isn't settled, and came out 0.47 eV above the valence-band top and 0.36 eV below the conduction-band bottom. (−2/−3) isn't settled, and came out 0.55 eV above the valence-band top and 0.28 eV below the conduction-band bottom. No positive state was found to be stable in the gap.", "Counting from the valence-band top, the study from r²SCAN's energies, in the same gap, has (0/−1) shallow, under 0.01 eV from the valence-band top by a hydrogen-like model; (−1/−2) at 0.42 eV; (−2/−3) at 0.58 eV. Not all of that study's levels are settled.", "At a charge of −1, its 4 nearest Ge (at first 2.50 to 2.63 Å away) move by up to 0.6 Å outwards and 0.2 Å inwards, and its nearest Al (at first 2.76 Å away) moves about 0.3 Å inwards. At a charge of −2, with one unpaired electron and 53% of the atoms' spin on one Ge, its 4 nearest Ge (at first 2.50 to 2.63 Å away) move by up to 0.2 Å outwards and 0.2 Å inwards, and its nearest Al (at first 2.76 Å away) moves about 0.3 Å inwards. At a charge of −3, its 4 nearest Ge (at first 2.50 to 2.63 Å away) move by up to 0.1 Å outwards and 0.2 Å inwards, and its nearest Al (at first 2.76 Å away) moves about 0.3 Å inwards.", "In HSE06 some of the charge is in a band at a charge of 0, so that state is left out.", "That near the conduction-band bottom, and at so high a charge, (−2/−3) may not lie in the gap at all, given the error of the correction for the cell's size.", "These further numbers aren't settled. A state at a charge of 0 isn't counted, since some of the charge is in a band. If it is counted, then by HSE06's own states, at 0, −1, −2 and −3, (0/−1) lies 0.06 eV inside the valence band. The energy of so spread a hole depends on the cell. At its one k-point, the perfect crystal's highest filled level lies 0.29 eV below the valence-band top, and the hole gains up to 0.10 eV by exchange with itself.", "The remaining notes are on the crystal's structure and ground state.", "At its size, the gap in r²SCAN is typically 20 to 40% too narrow, by our tests, and can be under half the real one."]}, "run_times": {"this_property": ["Our DFT code, r²SCAN single point (22 atoms, 3×3×3 k-mesh): 7 s on 4 vCPUs (AMD EPYC).", "Our DFT code, HSE06 single point with band energies (22 atoms, 54 k-points, bands at 6 k-points): 5.0 min on 16 vCPUs (AMD EPYC).", "Our DFT code, r²SCAN single point with band energies (22 atoms, 54 k-points, bands at 4 k-points): 11 s on 4 vCPUs (AMD EPYC).", "Our DFT code, r²SCAN DFPT Γ-point phonons, permittivity and Born charges with their ground state (22 atoms, 54 k-points, 250-point k-mesh for the density and further k-points of its own for the field's response): 2.5 min on 16 vCPUs (AMD EPYC).", "pydefect, finite-size charge corrections, 17 runs: 2 to 3 s each on 4 vCPUs (AMD EPYC), summing to 40 s.", "Its runs, timed or not, include those on the perfect crystal, and the semilocal search for the defect's structures."]}}